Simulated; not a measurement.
{"formula": "C18H8S6", "space_group": "P2_1/c", "property": "Bader charges", "method": {"name": "r²SCAN+rVV10, with Bader's analysis of the density", "program": "our DFT code", "known_error": "In our tests on over 100 crystals, our DFT code's and VASP's mean charges of an element differed by 0.01 e in the median, and by about 0.3 e at most, in perchlorates, where our DFT code's match a calculation with all the electrons."}, "notes": ["Sites are numbered by element in the order of the structure's list, and are given only where an element's atoms differ by 0.05 e or more.", "A Bader charge is not an oxidation state: in a salt it's usually smaller, and in an alloy it also counts how the atoms share the space.", "Our own script averages the atoms' charges, and gives any maximum of the density on a bond between two like atoms of a non-metal or metalloid to those atoms."], "caution": "The crystal's structure or ground state is in some doubt; see the notes after the results.", "structure": {"cell": {"a": 6.167, "b": 4.706, "c": 27.428, "beta": 97.81}, "sites": [["C", "4e", 0.029, 0.1312, 0.3047], ["C", "4e", 0.0595, 0.5731, 0.8427], ["C", "4e", 0.1024, 0.5772, 0.4104], ["C", "4e", 0.121, 0.1171, 0.9496], ["C", "4e", 0.2112, 0.1538, 0.2816], ["C", "4e", 0.2668, 0.6992, 0.8491], ["C", "4e", 0.2926, 0.6043, 0.3882], ["C", "4e", 0.3269, 0.2387, 0.9582], ["C", "4e", 0.3998, 0.0613, 0.4959], ["H", "4e", -0.0081, 0.1705, 0.971], ["H", "4e", 0.1168, 0.7579, 0.2051], ["H", "4e", 0.2356, 0.2076, 0.7516], ["H", "4e", 0.2789, 0.0097, 0.52], ["S", "4e", 0.1073, 0.2043, 0.6164], ["S", "4e", 0.421, 0.5685, 0.8062], ["S", "4e", 0.4966, 0.112, 0.9168]], "relaxed_in": "r²SCAN+rVV10", "starting_structure": "a measured one from the Crystallography Open Database"}, "values": {"mean_charges_e": {"C": -0.12, "H": 0.08, "S": 0.25}, "charges_of_unlike_sites_e": {"C1": 0.03, "C2": -0.18, "C3": -0.18, "C4": 0.02, "C5": -0.25, "C6": -0.17, "C7": -0.17, "C8": -0.18, "C9": 0.0, "H1": 0.08, "H2": 0.09, "H3": 0.11, "H4": 0.04}, "mean_basin_volumes_Å3": {"C": 10.5, "H": 6.5, "S": 25.2}}, "ground_state": {"method": "r²SCAN+rVV10", "program": "our DFT code", "energy_above_hull_meV_per_atom": 227, "magnetic_order": "none"}, "notes_on_the_results": {"notes": ["The remaining notes are on the crystal's structure and ground state.", "In our tests on crystals of molecules, so narrow a gap in r²SCAN+rVV10 was typically 25 to 40% narrower than HSE06's, which may itself be too narrow."]}, "run_times": {"this_property": ["Our DFT code, r²SCAN+rVV10 single point with Bader charges (64 atoms, 50 k-points): 53 s on 16 vCPUs (Intel Xeon)."]}}